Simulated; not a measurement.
{"formula": "PS", "space_group": "P2_1/c", "property": "spin–orbit splittings at the band edges", "method": {"name": "r²SCAN with spin–orbit coupling", "program": "dft", "known_error": "In our tests on 11 semiconductors with no atom heavier than tellurium, r²SCAN's split-off energies were typically 5% under the measured ones (in Carrier and Wei, arXiv:cond-mat/0403409), while its gaps are usually too narrow, and its spin splittings have had only one test against measurement (Sakano et al., arXiv:1205.3005)."}, "notes": ["The bands, and so the gap, were made self-consistent with spin–orbit coupling, with no atom moved.", "The crystal has an inversion, which with time reversal keeps every level twofold, so no band's spins are split.", "Coordinates of k are in the reciprocal axes of the conventional cell.", "The remaining notes are on the crystal's structure and ground state.", "The gap in r²SCAN+rVV10 is typically 20 to 30% too narrow, by our tests."], "structure": {"cell": {"a": 10.85, "b": 7.05, "c": 11.09, "beta": 115.17}, "sites": [["P", "4e", 0.1695, 0.1983, 0.2424], ["P", "4e", 0.1734, 0.6307, 0.2985], ["P", "4e", 0.2672, 0.0014, 0.154], ["P", "4e", 0.3303, 0.6817, 0.9428], ["S", "4e", 0.1158, 0.714, 0.6176], ["S", "4e", 0.2032, 0.056, 0.4238], ["S", "4e", 0.3165, 0.0785, 0.7997], ["S", "4e", 0.432, 0.6038, 0.8246]], "relaxed_in": "r²SCAN+rVV10", "starting_structure": "a guess, made by putting other elements into another crystal's structure, and relaxing or resizing it with learned potentials"}, "values": {"r²SCAN_gap_without_the_coupling_eV": 2.5, "r²SCAN_gap_with_the_coupling_eV": 2.5, "valence_top_at": "Γ", "conduction_bottom_at": "near k = (0.5, 0.29, 0)", "valence_spin_splitting_meV": 0, "valence_spin_splitting_coefficient_α_eV_Å": 0, "conduction_spin_splitting_meV": 0, "conduction_spin_splitting_coefficient_α_eV_Å": 0}, "ground_state": {"method": "r²SCAN+rVV10", "program": "dft", "energy_above_hull_meV_per_atom": 0, "magnetic_order": "none"}, "notes_on_the_results": {"notes": ["Without the coupling, neither edge is a threefold level that lies clear of the other bands, so no split-off energy is given."]}, "run_times": {"this_property": ["r²SCAN single point (32 atoms, 18 k-points): 18 s on 4 vCPUs (AMD EPYC).", "r²SCAN single point (32 atoms, 48 k-points): 9 s on 16 vCPUs (AMD EPYC).", "r²SCAN single point with band energies, 4 runs (32 atoms, 18 k-points): from 7 s (bands at 15 k-points) to 21 s (bands at 60 k-points) on 16 vCPUs (AMD EPYC), summing to 65 s.", "r²SCAN+SOC single point with band energies (32 atoms, 18 k-points, with a search for the band edges over many further k-points): 33 s on 16 vCPUs (AMD EPYC).", "Together these used 30 vCPU-minutes."]}}